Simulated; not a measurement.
{"formula": "Pd2ZrO6", "space_group": "P-31m", "property": "relaxed structure and formation energy", "method": {"name": "r²SCAN", "program": "dft", "known_error": "On oxides and halides in our tests, it missed measured formation enthalpies by 0.07 eV per atom and volumes by 1% on average. Its competing phases and elements may have used any of our builds. Put on one zero, their energies agreed within 0.13 meV per atom in nine of ten, but about one magnetic run in fifty ended in another state."}, "notes": ["A learned potential took the relaxation's first steps, and DFT finished it. No distortion of lower symmetry was looked for, except any that an order of spins or orbitals brings, so the crystal may be unstable against one.", "The hull is built from a list of measured and predicted phases of these elements, in the same method. Most of those were relaxed by a learned potential and then loosely by DFT, which in a few left the potential's cell as it was.", "In our tests the cohesive energies of 22 transition metals missed by 0.4 eV per atom on average, and a compound carries its elements' errors in proportion.", "The formation energy is relative to fcc Pd (ferromagnetic in r²SCAN, unlike the real metal; the moments lower that metal by about 10 meV per Pd atom), ω-Zr (lower in r²SCAN than its usual form) and O₂ molecules.", "Our list of phases has no other structure of this formula, so none was compared.", "In our tests on compounds of Rh, Ir, Pd, Pt or Au with oxygen or a halogen, the gap in r²SCAN was typically 30 to 50% narrower than HSE06's, which may itself be too wide."], "values": {"formation_energy_eV_per_atom": -1.494, "energy_above_hull_meV_per_atom": 53, "cohesive_energy_eV_per_atom": 4.93, "band_gap_eV": 1.53, "gap_is_direct": true, "least_direct_gap_eV": 1.53, "density_g_per_cm3": 6.53, "volume_Å3_per_atom": 11.3, "magnetic_order": "none", "dimensions_of_bonding": 3, "is_polar": false, "nearest_neighbours_Å": {"Pd–O": 1.99, "Zr–O": 2.11}, "neighbours": {"Pd": "6 O at 1.99 Å [PdO₆ octahedron, angles 85 to 94°]", "Zr": "6 O at 2.11 Å [ZrO₆ octahedron]", "O": "2 Pd at 1.99 Å and 1 Zr at 2.11 Å"}, "shortest_distances_of_other_pairs_Å": {"Pd–Pd": 2.94, "Pd–Zr": 3.71}, "lowest_mixture_of_other_formulas": [{"formula": "PdO2", "space_group": "Pnnm", "share_of_atoms": 0.667, "formation_energy_eV_per_atom": -0.449, "structure_is_by_analogy": true}, {"formula": "ZrO2", "space_group": "P2_1/c", "share_of_atoms": 0.333, "formation_energy_eV_per_atom": -3.742, "structure_is_from": "the Materials Project"}], "energy_above_that_mixture_meV_per_atom": 53}, "structure": {"cell": {"a": 5.092, "c": 4.53}, "sites": [["Pd", "2c", "1/3", "2/3", 0], ["Zr", "1b", 0, 0, 0.5], ["O", "6k", 0.3426, 0, 0.2369]], "relaxed_in": "r²SCAN", "before_relaxation": {"source": "a calculated one from the Alexandria database", "space_group": "P-31m", "cell": {"a": 5.174, "c": 4.572}, "sites": [["Pd", "2c", "1/3", "2/3", 0], ["Zr", "1b", 0, 0, 0.5], ["O", "6k", 0.3423, 0, 0.238]]}}, "notes_on_the_results": {"notes": ["Through its 6 O, Pd shares edges with 3 Pd, and corners with 6 Zr. Through its 6 O, Zr shares corners with 12 Pd.", "No moments survive from a start with parallel spins.", "The band gap is direct, at M."]}, "run_times": {"relaxation_and_ground_state": ["The learned potential PET-MAD, first guess at the structure, which DFT may not use (9 atoms): 13 s on 4 vCPUs (AMD EPYC).", "r²SCAN single point, 2 runs (9 atoms): 9 s (96 k-points, spin-polarised) and 9 s (8×8×8 k-mesh) on 4 vCPUs (Intel Xeon).", "r²SCAN relaxation (9 atoms, 96 k-points, 6 steps): 11 s on 4 vCPUs (Intel Xeon).", "r²SCAN single point with band energies, 2 runs (9 atoms, 96 k-points): 6 s (bands at 81 k-points) and 6 s (bands at 22 k-points) on 4 vCPUs (Intel Xeon).", "Together these used 3.6 vCPU-minutes."]}}